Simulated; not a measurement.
{"material": "amorphous Hf₀.₆Sc₀.₄O₁.₈ on 4H-SiC", "family": "amorphous insulators on GaN and silicon carbide", "design": {"channel": "4H-SiC", "host": "Hf", "guest": "Sc", "share": 0.4, "nitrogen": 0}, "what": "one periodic stack of partly crystallised Hf₀.₆Sc₀.₄O₁.₈ and 4H-SiC(0001), with two interfaces", "formula": "Hf21Sc14C120H24O75Si120", "method": "Quenched from the melt with the learned potential PET-MAD, and partly relaxed in r²SCAN with the channel's inner planes held. The barriers use this stack's line-up, HSE06 edges for the channel, and dielectric-dependent PBE0 edges for the vibrating glass. The channel is two mirrored halves, whose backs are capped with hydrogen and face each other across a gap.", "check_against_measurements": {"summary": "Barriers for holes were compared with 18 photoemission values from three groups, mostly of simple oxides on GaN. A change of insulator within one group's values was 0.63 eV off, against 1.03 eV for predicting no change, but among the metal oxides alone it was hardly better than predicting no change. Barriers for electrons failed the same check (1.6 eV off, no better than no change), and oxynitrides, the interface's own dipole and the other properties are unchecked.", "properties": {"barrier for holes": {"bar": "missed, with an error in a change of 0.63 eV, where 0.5 was allowed and predicting no change gives 1.03", "least_change_taken_as_resolved": "0.65 eV"}}, "failed": {"barrier for electrons": "an error in a change of 1.63 eV, against a bar of 0.50 and 1.60 for predicting no change"}}, "known_limit": "Against 12 measured cases on GaN and SiC, ten of this method's conduction edges were within about 0.8 eV, as often high as low. MgO's was about 3 eV too low, and that of an oxide of Al and Ti 1.5 eV too high. So a change in the barrier for electrons between insulators was no better than predicting none.", "caveats": ["By our own rule, a cell is partly crystallised if its cations' strongest Bragg peak is over half a perfect crystal's. Glassy ones have 0.15 to 0.4 of it, and some lie between.", "The hybrid's gaps of these glasses can miss those of real films by about 2 eV either way. Silica's is 9.9 eV against a measured 8.9 (Afanas'ev and Stesmans, 2000), and MgO's barriers on GaN are 2.3 eV for holes and 0.1 for electrons, against a measured 1.2 and 2.8 (Supardan and colleagues, 2019)."], "against_photoemission": "This very pair wasn't compared. In the check's HfO₂ on 4H-SiC, the insulator's conduction edge over the channel's valence edge is 0.23 eV above one group's measured value, and the barrier for holes is 0.57 eV above one group's measured value. This design may miss by another amount.", "quench_ps": 13.8, "partly_crystallised": true, "strongest_bragg_peak_of_the_cations": 0.576, "barriers_ev": {"electrons": 0.634, "holes": 2.302}, "r2scan_gap_at_one_k_point_ev": 2.933, "largest_force_left_ev_angstrom": 0.083, "structure_from_learned_potential": {"lattice_angstrom": [[9.228, 5.328, 0.0], [-9.228, 5.328, 0.0], [0.0, 0.0, 43.562]], "sites_fractional": [["Si", 0.999, 0.4972, 0.6297], ["Si", 0.1652, 0.8326, 0.6297], ["Si", 0.0016, 0.0048, 0.6271], ["Si", 0.1668, 0.3321, 0.6299], ["Si", 0.3334, 0.6663, 0.6304], ["Si", 0.3354, 0.1687, 0.6281], ["Si", 0.4959, 0.4984, 0.6277], ["Si", 0.6704, 0.8357, 0.6306], ["Si", 0.4995, 0.0019, 0.6291], ["Si", 0.665, 0.3348, 0.6297], ["Si", 0.8334, 0.6664, 0.6301], ["Si", 0.8355, 0.1668, 0.6304], ["C", 0.1664, 0.6662, 0.6156], ["C", 0.3321, 0.9991, 0.6147], ["C", 0.1698, 0.1695, 0.6138], ["C", 0.3305, 0.5005, 0.6147], ["C", 0.5005, 0.8339, 0.6161], ["C", 0.5006, 0.3342, 0.6138], ["C", 0.6667, 0.6666, 0.6154], ["C", 0.833, 0.0015, 0.6142], ["C", 0.6678, 0.1681, 0.6159], ["C", 0.8332, 0.5001, 0.6154], ["C", 0.9993, 0.8336, 0.6154], ["C", 0.0005, 0.332, 0.6151], ["Si", 0.1667, 0.6665, 0.5718], ["Si", 0.3329, 0.9995, 0.5713], ["Si", 0.1673, 0.1676, 0.571], ["Si", 0.3322, 0.5001, 0.5714], ["Si", 0.5001, 0.8333, 0.572], ["Si", 0.5003, 0.3334, 0.571], ["Si", 0.667, 0.6669, 0.5717], ["Si", 0.8329, 0.0004, 0.5713], ["Si", 0.6671, 0.167, 0.5718], ["Si", 0.8331, 0.4999, 0.5717], ["Si", 0.9997, 0.8329, 0.5716], ["Si", 0.0, 0.3328, 0.5717], ["C", 0.1667, 0.5, 0.557], ["C", 0.3333, 0.8333, 0.557], ["C", 0.1667, 1.0, 0.557], ["C", 0.3333, 0.3333, 0.557], ["C", 0.5, 0.6667, 0.557], ["C", 0.5, 0.1667, 0.557], ["C", 0.6667, 0.5, 0.557], ["C", 0.8333, 0.8333, 0.557], ["C", 0.6667, 1.0, 0.557], ["C", 0.8333, 0.3333, 0.557], ["C", 0.0, 0.6667, 0.557], ["C", 0.0, 0.1667, 0.557], ["Si", 0.1667, 0.5, 0.5135], ["Si", 0.3333, 0.8333, 0.5135], ["Si", 0.1667, 1.0, 0.5135], ["Si", 0.3333, 0.3333, 0.5135], ["Si", 0.5, 0.6667, 0.5135], ["Si", 0.5, 0.1667, 0.5135], ["Si", 0.6667, 0.5, 0.5135], ["Si", 0.8333, 0.8333, 0.5135], ["Si", 0.6667, 1.0, 0.5135], ["Si", 0.8333, 0.3333, 0.5135], ["Si", 0.0, 0.6667, 0.5135], ["Si", 0.0, 0.1667, 0.5135], ["C", 0.1667, 0.6667, 0.499], ["C", 0.3333, 0.0, 0.499], ["C", 0.1667, 0.1667, 0.499], ["C", 0.3333, 0.5, 0.499], ["C", 0.5, 0.8333, 0.499], ["C", 0.5, 0.3333, 0.499], ["C", 0.6667, 0.6667, 0.499], ["C", 0.8333, 0.0, 0.499], ["C", 0.6667, 0.1667, 0.499], ["C", 0.8333, 0.5, 0.499], ["C", 0.0, 0.8333, 0.499], ["C", 0.0, 0.3333, 0.499], ["Si", 0.1667, 0.6667, 0.4557], ["Si", 0.3333, 0.0, 0.4557], ["Si", 0.1667, 0.1667, 0.4557], ["Si", 0.3333, 0.5, 0.4557], ["Si", 0.5, 0.8333, 0.4557], ["Si", 0.5, 0.3333, 0.4557], ["Si", 0.6667, 0.6667, 0.4557], ["Si", 0.8333, 0.0, 0.4557], ["Si", 0.6667, 0.1667, 0.4557], ["Si", 0.8333, 0.5, 0.4557], ["Si", 0.0, 0.8333, 0.4557], ["Si", 0.0, 0.3333, 0.4557], ["C", 1.0, 0.5, 0.4414], ["C", 0.1667, 0.8333, 0.4414], ["C", 0.0, 0.0, 0.4414], ["C", 0.1667, 0.3333, 0.4414], ["C", 0.3333, 0.6667, 0.4414], ["C", 0.3333, 0.1667, 0.4414], ["C", 0.5, 0.5, 0.4414], ["C", 0.6667, 0.8333, 0.4414], ["C", 0.5, 1.0, 0.4414], ["C", 0.6667, 0.3333, 0.4414], ["C", 0.8333, 0.6667, 0.4414], ["C", 0.8333, 0.1667, 0.4414], ["Si", 1.0, 0.5, 0.3979], ["Si", 0.1667, 0.8333, 0.3979], ["Si", 0.0, 0.0, 0.3979], ["Si", 0.1667, 0.3333, 0.3979], ["Si", 0.3333, 0.6667, 0.3979], ["Si", 0.3333, 0.1667, 0.3979], ["Si", 0.5, 0.5, 0.3979], ["Si", 0.6667, 0.8333, 0.3979], ["Si", 0.5, 1.0, 0.3979], ["Si", 0.6667, 0.3333, 0.3979], ["Si", 0.8333, 0.6667, 0.3979], ["Si", 0.8333, 0.1667, 0.3979], ["C", 0.1667, 0.6667, 0.3834], ["C", 0.3333, 0.0, 0.3834], ["C", 0.1667, 0.1667, 0.3834], ["C", 0.3333, 0.5, 0.3834], ["C", 0.5, 0.8333, 0.3834], ["C", 0.5, 0.3333, 0.3834], ["C", 0.6667, 0.6667, 0.3834], ["C", 0.8333, 0.0, 0.3834], ["C", 0.6667, 0.1667, 0.3834], ["C", 0.8333, 0.5, 0.3834], ["C", 0.0, 0.8333, 0.3834], ["C", 0.0, 0.3333, 0.3834], ["H", 0.1667, 0.6667, 0.3588], ["H", 0.3333, 0.0, 0.3588], ["H", 0.1667, 0.1667, 0.3588], ["H", 0.3333, 0.5, 0.3588], ["H", 0.5, 0.8333, 0.3588], ["H", 0.5, 0.3333, 0.3588], ["H", 0.6667, 0.6667, 0.3588], ["H", 0.8333, 0.0, 0.3588], ["H", 0.6667, 0.1667, 0.3588], ["H", 0.8333, 0.5, 0.3588], ["H", 0.0, 0.8333, 0.3588], ["H", 0.0, 0.3333, 0.3588], ["Si", 0.998, 0.502, 0.9989], ["Si", 0.1673, 0.8376, 0.0001], ["Si", 0.0028, 0.003, 0.0003], ["Si", 0.1634, 0.3381, 0.997], ["Si", 0.3323, 0.6672, 0.9989], ["Si", 0.339, 0.1712, 0.999], ["Si", 0.4998, 0.5005, 0.0004], ["Si", 0.663, 0.8301, 0.0004], ["Si", 0.503, 0.0045, 0.9989], ["Si", 0.6677, 0.3375, 0.0009], ["Si", 0.8304, 0.6685, 0.0], ["Si", 0.8306, 0.1624, 0.0012], ["C", 0.1654, 0.668, 0.0134], ["C", 0.3349, 0.0027, 0.0138], ["C", 0.1698, 0.172, 0.0126], ["C", 0.3316, 0.5004, 0.0134], ["C", 0.4982, 0.8351, 0.0135], ["C", 0.5004, 0.335, 0.015], ["C", 0.6654, 0.6662, 0.0151], ["C", 0.8332, 0.9976, 0.0148], ["C", 0.6673, 0.169, 0.0147], ["C", 0.8344, 0.5038, 0.0142], ["C", 0.9991, 0.8346, 0.0143], ["C", 0.9974, 0.3347, 0.0136], ["Si", 0.1664, 0.6667, 0.0573], ["Si", 0.3338, 0.0005, 0.0575], ["Si", 0.1676, 0.1683, 0.057], ["Si", 0.3326, 0.4998, 0.0572], ["Si", 0.4994, 0.8336, 0.0573], ["Si", 0.4997, 0.3333, 0.058], ["Si", 0.6666, 0.6665, 0.058], ["Si", 0.8333, 0.9993, 0.058], ["Si", 0.6666, 0.167, 0.0579], ["Si", 0.8338, 0.5007, 0.0577], ["Si", 0.9996, 0.8335, 0.0578], ["Si", 0.9998, 0.3339, 0.0573], ["C", 0.1667, 0.5, 0.0721], ["C", 0.3333, 0.8333, 0.0721], ["C", 0.1667, 1.0, 0.0721], ["C", 0.3333, 0.3333, 0.0721], ["C", 0.5, 0.6667, 0.0721], ["C", 0.5, 0.1667, 0.0721], ["C", 0.6667, 0.5, 0.0721], ["C", 0.8333, 0.8333, 0.0721], ["C", 0.6667, 1.0, 0.0721], ["C", 0.8333, 0.3333, 0.0721], ["C", 0.0, 0.6667, 0.0721], ["C", 0.0, 0.1667, 0.0721], ["Si", 0.1667, 0.5, 0.1156], ["Si", 0.3333, 0.8333, 0.1156], ["Si", 0.1667, 1.0, 0.1156], ["Si", 0.3333, 0.3333, 0.1156], ["Si", 0.5, 0.6667, 0.1156], ["Si", 0.5, 0.1667, 0.1156], ["Si", 0.6667, 0.5, 0.1156], ["Si", 0.8333, 0.8333, 0.1156], ["Si", 0.6667, 1.0, 0.1156], ["Si", 0.8333, 0.3333, 0.1156], ["Si", 0.0, 0.6667, 0.1156], ["Si", 0.0, 0.1667, 0.1156], ["C", 0.1667, 0.6667, 0.1301], ["C", 0.3333, 0.0, 0.1301], ["C", 0.1667, 0.1667, 0.1301], ["C", 0.3333, 0.5, 0.1301], ["C", 0.5, 0.8333, 0.1301], ["C", 0.5, 0.3333, 0.1301], ["C", 0.6667, 0.6667, 0.1301], ["C", 0.8333, 0.0, 0.1301], ["C", 0.6667, 0.1667, 0.1301], ["C", 0.8333, 0.5, 0.1301], ["C", 0.0, 0.8333, 0.1301], ["C", 0.0, 0.3333, 0.1301], ["Si", 0.1667, 0.6667, 0.1734], ["Si", 0.3333, 0.0, 0.1734], ["Si", 0.1667, 0.1667, 0.1734], ["Si", 0.3333, 0.5, 0.1734], ["Si", 0.5, 0.8333, 0.1734], ["Si", 0.5, 0.3333, 0.1734], ["Si", 0.6667, 0.6667, 0.1734], ["Si", 0.8333, 0.0, 0.1734], ["Si", 0.6667, 0.1667, 0.1734], ["Si", 0.8333, 0.5, 0.1734], ["Si", 0.0, 0.8333, 0.1734], ["Si", 0.0, 0.3333, 0.1734], ["C", 1.0, 0.5, 0.1877], ["C", 0.1667, 0.8333, 0.1877], ["C", 0.0, 0.0, 0.1877], ["C", 0.1667, 0.3333, 0.1877], ["C", 0.3333, 0.6667, 0.1877], ["C", 0.3333, 0.1667, 0.1877], ["C", 0.5, 0.5, 0.1877], ["C", 0.6667, 0.8333, 0.1877], ["C", 0.5, 1.0, 0.1877], ["C", 0.6667, 0.3333, 0.1877], ["C", 0.8333, 0.6667, 0.1877], ["C", 0.8333, 0.1667, 0.1877], ["Si", 1.0, 0.5, 0.2312], ["Si", 0.1667, 0.8333, 0.2312], ["Si", 0.0, 0.0, 0.2312], ["Si", 0.1667, 0.3333, 0.2312], ["Si", 0.3333, 0.6667, 0.2312], ["Si", 0.3333, 0.1667, 0.2312], ["Si", 0.5, 0.5, 0.2312], ["Si", 0.6667, 0.8333, 0.2312], ["Si", 0.5, 1.0, 0.2312], ["Si", 0.6667, 0.3333, 0.2312], ["Si", 0.8333, 0.6667, 0.2312], ["Si", 0.8333, 0.1667, 0.2312], ["C", 0.1667, 0.6667, 0.2457], ["C", 0.3333, 0.0, 0.2457], ["C", 0.1667, 0.1667, 0.2457], ["C", 0.3333, 0.5, 0.2457], ["C", 0.5, 0.8333, 0.2457], ["C", 0.5, 0.3333, 0.2457], ["C", 0.6667, 0.6667, 0.2457], ["C", 0.8333, 0.0, 0.2457], ["C", 0.6667, 0.1667, 0.2457], ["C", 0.8333, 0.5, 0.2457], ["C", 0.0, 0.8333, 0.2457], ["C", 0.0, 0.3333, 0.2457], ["H", 0.1667, 0.6667, 0.2702], ["H", 0.3333, 0.0, 0.2702], ["H", 0.1667, 0.1667, 0.2702], ["H", 0.3333, 0.5, 0.2702], ["H", 0.5, 0.8333, 0.2702], ["H", 0.5, 0.3333, 0.2702], ["H", 0.6667, 0.6667, 0.2702], ["H", 0.8333, 0.0, 0.2702], ["H", 0.6667, 0.1667, 0.2702], ["H", 0.8333, 0.5, 0.2702], ["H", 0.0, 0.8333, 0.2702], ["H", 0.0, 0.3333, 0.2702], ["O", 0.9423, 0.5004, 0.7881], ["Hf", 0.3282, 0.4828, 0.8142], ["O", 0.3269, 0.3219, 0.789], ["O", 0.6638, 0.3438, 0.9635], ["O", 0.1571, 0.68, 0.9061], ["O", 0.6903, 0.8478, 0.6675], ["Hf", 0.4451, 0.8083, 0.8106], ["O", 0.503, 0.6506, 0.7865], ["O", 0.4577, 0.5591, 0.9032], ["O", 0.5052, 0.4503, 0.8361], ["Hf", 0.1797, 0.0095, 0.8181], ["O", 0.9922, 0.483, 0.6669], ["O", 0.4809, 0.4904, 0.665], ["Hf", 0.0427, 0.6555, 0.8255], ["O", 0.6686, 0.2517, 0.7805], ["O", 0.8267, 0.1421, 0.9637], ["O", 0.1339, 0.8434, 0.8524], ["O", 0.496, 0.9948, 0.7293], ["O", 0.9443, 0.5138, 0.7284], ["Hf", 0.8327, 0.2997, 0.814], ["Sc", 0.3272, 0.4848, 0.698], ["O", 0.3586, 0.0847, 0.7887], ["Sc", 0.3812, 0.3244, 0.8738], ["Sc", 0.8455, 0.9849, 0.6961], ["Hf", 0.6583, 0.7151, 0.7528], ["O", 0.3662, 0.0487, 0.9072], ["O", 0.6467, 0.9662, 0.7972], ["Hf", 0.76, 0.4094, 0.8768], ["O", 0.8312, 0.5834, 0.9054], ["O", 0.1575, 0.8441, 0.9624], ["O", 0.1592, 0.4808, 0.7228], ["O", 0.4684, 0.6708, 0.8407], ["O", 0.8331, 0.66, 0.6683], ["Sc", 0.9539, 0.3057, 0.9353], ["O", 0.22, 0.6379, 0.8216], ["O", 0.347, 0.1687, 0.8425], ["O", 0.0122, 0.9298, 0.7151], ["O", 0.6612, 0.8209, 0.9633], ["Hf", 0.6413, 0.5726, 0.9279], ["O", 0.9857, 0.1793, 0.7209], ["O", 0.5176, 0.029, 0.9615], ["O", 0.8434, 0.646, 0.8435], ["O", 0.3563, 0.1732, 0.9609], ["O", 0.5795, 0.3562, 0.7239], ["Hf", 0.5285, 0.1705, 0.7011], ["Hf", 0.4986, 0.2897, 0.8063], ["O", 0.6577, 0.2941, 0.8383], ["Hf", 0.2834, 0.5829, 0.9201], ["O", 0.1174, 0.8173, 0.7923], ["Hf", 0.1336, 0.5916, 0.7578], ["Sc", 0.3328, 0.8327, 0.6925], ["O", 0.7856, 0.6385, 0.7309], ["O", 0.2616, 0.2925, 0.7255], ["O", 0.0097, 0.007, 0.962], ["O", 0.4891, 0.0075, 0.6673], ["Sc", 0.5713, 0.7611, 0.8793], ["O", 0.827, 0.6655, 0.9615], ["Hf", 0.0092, 0.6894, 0.934], ["Hf", 0.0473, 0.2179, 0.8741], ["O", 0.1452, 0.3482, 0.9598], ["Sc", 0.9878, 0.7372, 0.7047], ["O", 0.0203, 0.0219, 0.8472], ["Hf", 0.1228, 0.2498, 0.7619], ["Hf", 0.5476, 0.1878, 0.9336], ["O", 0.0637, 0.0736, 0.7893], ["Hf", 0.7538, 0.4355, 0.7524], ["Sc", 0.1865, 0.0538, 0.9312], ["O", 0.8451, 0.1687, 0.6684], ["O", 0.7436, 0.2683, 0.9084], ["O", 0.2006, 0.1919, 0.8985], ["O", 0.9044, 0.1181, 0.9079], ["O", 0.3349, 0.6678, 0.6691], ["O", 0.6539, 0.4945, 0.7848], ["O", 0.8859, 0.1759, 0.8407], ["O", 0.0421, 0.8686, 0.9098], ["O", 0.3407, 0.1712, 0.6658], ["Hf", 0.8587, 0.0019, 0.8117], ["O", 0.4319, 0.919, 0.846], ["O", 0.1644, 0.8267, 0.6678], ["Sc", 0.6905, 0.0731, 0.7547], ["O", 0.7469, 0.2417, 0.7215], ["O", 0.1763, 0.7627, 0.7261], ["O", 0.7394, 0.7788, 0.9069], ["O", 0.4222, 0.7865, 0.9008], ["Sc", 0.3015, 0.9385, 0.7555], ["Sc", 0.8266, 0.9615, 0.9393], ["O", 0.103, 0.4024, 0.9015], ["O", 0.5189, 0.5941, 0.7194], ["O", 0.3344, 0.7723, 0.7702], ["O", 0.1673, 0.4378, 0.7815], ["O", 0.9915, 0.5061, 0.9601], ["O", 0.7988, 0.809, 0.7895], ["O", 0.5632, 0.3733, 0.9023], ["O", 0.1716, 0.3288, 0.668], ["O", 0.3156, 0.0644, 0.7174], ["O", 0.9335, 0.4522, 0.849], ["Hf", 0.1778, 0.1215, 0.6973], ["O", 0.5112, 0.5037, 0.9632], ["Sc", 0.9106, 0.8224, 0.8719], ["Sc", 0.6726, 0.6489, 0.8203], ["Sc", 0.6414, 0.5257, 0.6939], ["O", 0.894, 0.1865, 0.7805], ["O", 0.7173, 0.91, 0.7352], ["O", 0.0107, 0.025, 0.6641], ["O", 0.3246, 0.6597, 0.9615], ["Hf", 0.9522, 0.3426, 0.7012], ["Hf", 0.3048, 0.8728, 0.8821], ["O", 0.6497, 0.3353, 0.6674], ["O", 0.7458, 0.8427, 0.8476], ["O", 0.2273, 0.3609, 0.8503]]}, "structure_after_r2scan": {"lattice_angstrom": [[9.228, 5.328, 0.0], [-9.228, 5.328, 0.0], [0.0, 0.0, 43.562]], "sites_fractional": [["Si", 0.9973, 0.4968, 0.6301], ["Si", 0.1647, 0.8312, 0.6295], ["Si", 0.0024, 0.0033, 0.6277], ["Si", 0.1627, 0.3327, 0.6298], ["Si", 0.3338, 0.6642, 0.6302], ["Si", 0.3344, 0.1673, 0.6276], ["Si", 0.4956, 0.496, 0.6275], ["Si", 0.6704, 0.8339, 0.6306], ["Si", 0.4992, 0.9992, 0.6284], ["Si", 0.6642, 0.3312, 0.6294], ["Si", 0.8312, 0.6631, 0.6304], ["Si", 0.8345, 0.1649, 0.63], ["C", 0.1661, 0.6648, 0.6159], ["C", 0.3316, 0.9976, 0.6146], ["C", 0.1682, 0.1692, 0.6142], ["C", 0.3302, 0.4985, 0.6148], ["C", 0.5007, 0.832, 0.6159], ["C", 0.5005, 0.3324, 0.6137], ["C", 0.6657, 0.6649, 0.6155], ["C", 0.834, 0.0001, 0.6145], ["C", 0.667, 0.1656, 0.6156], ["C", 0.832, 0.4982, 0.6154], ["C", 0.9982, 0.8317, 0.6157], ["C", 0.9979, 0.3321, 0.6149], ["Si", 0.1666, 0.6661, 0.5719], ["Si", 0.3327, 0.9991, 0.5712], ["Si", 0.167, 0.1677, 0.5711], ["Si", 0.3323, 0.4997, 0.5714], ["Si", 0.5002, 0.8328, 0.5719], ["Si", 0.5003, 0.3332, 0.5709], ["Si", 0.6669, 0.6666, 0.5718], ["Si", 0.8333, 0.0002, 0.5714], ["Si", 0.6671, 0.1666, 0.5717], ["Si", 0.8329, 0.4995, 0.5717], ["Si", 0.9994, 0.8325, 0.5717], ["Si", 0.9995, 0.333, 0.5716], ["C", 0.1667, 0.5, 0.557], ["C", 0.3333, 0.8333, 0.557], ["C", 0.1667, 1.0, 0.557], ["C", 0.3333, 0.3333, 0.557], ["C", 0.5, 0.6667, 0.557], ["C", 0.5, 0.1667, 0.557], ["C", 0.6667, 0.5, 0.557], ["C", 0.8333, 0.8333, 0.557], ["C", 0.6667, 1.0, 0.557], ["C", 0.8333, 0.3333, 0.557], ["C", 0.0, 0.6667, 0.557], ["C", 0.0, 0.1667, 0.557], ["Si", 0.1667, 0.5, 0.5135], ["Si", 0.3333, 0.8333, 0.5135], ["Si", 0.1667, 1.0, 0.5135], ["Si", 0.3333, 0.3333, 0.5135], ["Si", 0.5, 0.6667, 0.5135], ["Si", 0.5, 0.1667, 0.5135], ["Si", 0.6667, 0.5, 0.5135], ["Si", 0.8333, 0.8333, 0.5135], ["Si", 0.6667, 1.0, 0.5135], ["Si", 0.8333, 0.3333, 0.5135], ["Si", 0.0, 0.6667, 0.5135], ["Si", 0.0, 0.1667, 0.5135], ["C", 0.1667, 0.6667, 0.499], ["C", 0.3333, 0.0, 0.499], ["C", 0.1667, 0.1667, 0.499], ["C", 0.3333, 0.5, 0.499], ["C", 0.5, 0.8333, 0.499], ["C", 0.5, 0.3333, 0.499], ["C", 0.6667, 0.6667, 0.499], ["C", 0.8333, 0.0, 0.499], ["C", 0.6667, 0.1667, 0.499], ["C", 0.8333, 0.5, 0.499], ["C", 0.0, 0.8333, 0.499], ["C", 0.0, 0.3333, 0.499], ["Si", 0.1667, 0.6667, 0.4557], ["Si", 0.3333, 0.0, 0.4557], ["Si", 0.1667, 0.1667, 0.4557], ["Si", 0.3333, 0.5, 0.4557], ["Si", 0.5, 0.8333, 0.4557], ["Si", 0.5, 0.3333, 0.4557], ["Si", 0.6667, 0.6667, 0.4557], ["Si", 0.8333, 0.0, 0.4557], ["Si", 0.6667, 0.1667, 0.4557], ["Si", 0.8333, 0.5, 0.4557], ["Si", 0.0, 0.8333, 0.4557], ["Si", 0.0, 0.3333, 0.4557], ["C", 1.0, 0.5, 0.4414], ["C", 0.1667, 0.8333, 0.4414], ["C", 0.0, 0.0, 0.4414], ["C", 0.1667, 0.3333, 0.4414], ["C", 0.3333, 0.6667, 0.4414], ["C", 0.3333, 0.1667, 0.4414], ["C", 0.5, 0.5, 0.4414], ["C", 0.6667, 0.8333, 0.4414], ["C", 0.5, 1.0, 0.4414], ["C", 0.6667, 0.3333, 0.4414], ["C", 0.8333, 0.6667, 0.4414], ["C", 0.8333, 0.1667, 0.4414], ["Si", 1.0, 0.5, 0.3979], ["Si", 0.1667, 0.8333, 0.3979], ["Si", 0.0, 0.0, 0.3979], ["Si", 0.1667, 0.3333, 0.3979], ["Si", 0.3333, 0.6667, 0.3979], ["Si", 0.3333, 0.1667, 0.3979], ["Si", 0.5, 0.5, 0.3979], ["Si", 0.6667, 0.8333, 0.3979], ["Si", 0.5, 1.0, 0.3979], ["Si", 0.6667, 0.3333, 0.3979], ["Si", 0.8333, 0.6667, 0.3979], ["Si", 0.8333, 0.1667, 0.3979], ["C", 0.1667, 0.6667, 0.3834], ["C", 0.3333, 0.0, 0.3834], ["C", 0.1667, 0.1667, 0.3834], ["C", 0.3333, 0.5, 0.3834], ["C", 0.5, 0.8333, 0.3834], ["C", 0.5, 0.3333, 0.3834], ["C", 0.6667, 0.6667, 0.3834], ["C", 0.8333, 0.0, 0.3834], ["C", 0.6667, 0.1667, 0.3834], ["C", 0.8333, 0.5, 0.3834], ["C", 0.0, 0.8333, 0.3834], ["C", 0.0, 0.3333, 0.3834], ["H", 0.1667, 0.6667, 0.3588], ["H", 0.3333, 0.0, 0.3588], ["H", 0.1667, 0.1667, 0.3588], ["H", 0.3333, 0.5, 0.3588], ["H", 0.5, 0.8333, 0.3588], ["H", 0.5, 0.3333, 0.3588], ["H", 0.6667, 0.6667, 0.3588], ["H", 0.8333, 0.0, 0.3588], ["H", 0.6667, 0.1667, 0.3588], ["H", 0.8333, 0.5, 0.3588], ["H", 0.0, 0.8333, 0.3588], ["H", 0.0, 0.3333, 0.3588], ["Si", 0.9973, 0.4982, 0.9993], ["Si", 0.1672, 0.835, 0.0003], ["Si", 0.0034, 0.0016, 0.0002], ["Si", 0.1667, 0.3398, 0.9968], ["Si", 0.3333, 0.667, 0.9994], ["Si", 0.3392, 0.1692, 0.9988], ["Si", 0.5001, 0.5005, 0.0009], ["Si", 0.6638, 0.8305, 0.0008], ["Si", 0.5036, 0.0028, 0.9994], ["Si", 0.6667, 0.337, 0.0003], ["Si", 0.831, 0.6669, 0.0003], ["Si", 0.8321, 0.1612, 0.001], ["C", 0.1652, 0.666, 0.0135], ["C", 0.3349, 0.0009, 0.0138], ["C", 0.1705, 0.1716, 0.012], ["C", 0.3329, 0.5006, 0.0138], ["C", 0.4989, 0.8345, 0.014], ["C", 0.5002, 0.3339, 0.0148], ["C", 0.6662, 0.666, 0.0151], ["C", 0.8343, 0.9971, 0.015], ["C", 0.6685, 0.1694, 0.0142], ["C", 0.8338, 0.5016, 0.0142], ["C", 0.9998, 0.8336, 0.0143], ["C", 0.999, 0.3328, 0.0135], ["Si", 0.1662, 0.6663, 0.0574], ["Si", 0.3337, 0.0001, 0.0574], ["Si", 0.1678, 0.1683, 0.0568], ["Si", 0.3328, 0.4996, 0.0573], ["Si", 0.4994, 0.8335, 0.0575], ["Si", 0.4996, 0.333, 0.0578], ["Si", 0.6667, 0.6665, 0.0581], ["Si", 0.8336, 0.9992, 0.058], ["Si", 0.667, 0.1673, 0.0577], ["Si", 0.8334, 0.5001, 0.0577], ["Si", 0.9995, 0.8331, 0.0577], ["Si", 0.0001, 0.3334, 0.0573], ["C", 0.1667, 0.5, 0.0721], ["C", 0.3333, 0.8333, 0.0721], ["C", 0.1667, 1.0, 0.0721], ["C", 0.3333, 0.3333, 0.0721], ["C", 0.5, 0.6667, 0.0721], ["C", 0.5, 0.1667, 0.0721], ["C", 0.6667, 0.5, 0.0721], ["C", 0.8333, 0.8333, 0.0721], ["C", 0.6667, 1.0, 0.0721], ["C", 0.8333, 0.3333, 0.0721], ["C", 0.0, 0.6667, 0.0721], ["C", 0.0, 0.1667, 0.0721], ["Si", 0.1667, 0.5, 0.1156], ["Si", 0.3333, 0.8333, 0.1156], ["Si", 0.1667, 1.0, 0.1156], ["Si", 0.3333, 0.3333, 0.1156], ["Si", 0.5, 0.6667, 0.1156], ["Si", 0.5, 0.1667, 0.1156], ["Si", 0.6667, 0.5, 0.1156], ["Si", 0.8333, 0.8333, 0.1156], ["Si", 0.6667, 1.0, 0.1156], ["Si", 0.8333, 0.3333, 0.1156], ["Si", 0.0, 0.6667, 0.1156], ["Si", 0.0, 0.1667, 0.1156], ["C", 0.1667, 0.6667, 0.1301], ["C", 0.3333, 0.0, 0.1301], ["C", 0.1667, 0.1667, 0.1301], ["C", 0.3333, 0.5, 0.1301], ["C", 0.5, 0.8333, 0.1301], ["C", 0.5, 0.3333, 0.1301], ["C", 0.6667, 0.6667, 0.1301], ["C", 0.8333, 0.0, 0.1301], ["C", 0.6667, 0.1667, 0.1301], ["C", 0.8333, 0.5, 0.1301], ["C", 0.0, 0.8333, 0.1301], ["C", 0.0, 0.3333, 0.1301], ["Si", 0.1667, 0.6667, 0.1734], ["Si", 0.3333, 0.0, 0.1734], ["Si", 0.1667, 0.1667, 0.1734], ["Si", 0.3333, 0.5, 0.1734], ["Si", 0.5, 0.8333, 0.1734], ["Si", 0.5, 0.3333, 0.1734], ["Si", 0.6667, 0.6667, 0.1734], ["Si", 0.8333, 0.0, 0.1734], ["Si", 0.6667, 0.1667, 0.1734], ["Si", 0.8333, 0.5, 0.1734], ["Si", 0.0, 0.8333, 0.1734], ["Si", 0.0, 0.3333, 0.1734], ["C", 1.0, 0.5, 0.1877], ["C", 0.1667, 0.8333, 0.1877], ["C", 0.0, 0.0, 0.1877], ["C", 0.1667, 0.3333, 0.1877], ["C", 0.3333, 0.6667, 0.1877], ["C", 0.3333, 0.1667, 0.1877], ["C", 0.5, 0.5, 0.1877], ["C", 0.6667, 0.8333, 0.1877], ["C", 0.5, 1.0, 0.1877], ["C", 0.6667, 0.3333, 0.1877], ["C", 0.8333, 0.6667, 0.1877], ["C", 0.8333, 0.1667, 0.1877], ["Si", 1.0, 0.5, 0.2312], ["Si", 0.1667, 0.8333, 0.2312], ["Si", 0.0, 0.0, 0.2312], ["Si", 0.1667, 0.3333, 0.2312], ["Si", 0.3333, 0.6667, 0.2312], ["Si", 0.3333, 0.1667, 0.2312], ["Si", 0.5, 0.5, 0.2312], ["Si", 0.6667, 0.8333, 0.2312], ["Si", 0.5, 1.0, 0.2312], ["Si", 0.6667, 0.3333, 0.2312], ["Si", 0.8333, 0.6667, 0.2312], ["Si", 0.8333, 0.1667, 0.2312], ["C", 0.1667, 0.6667, 0.2457], ["C", 0.3333, 0.0, 0.2457], ["C", 0.1667, 0.1667, 0.2457], ["C", 0.3333, 0.5, 0.2457], ["C", 0.5, 0.8333, 0.2457], ["C", 0.5, 0.3333, 0.2457], ["C", 0.6667, 0.6667, 0.2457], ["C", 0.8333, 0.0, 0.2457], ["C", 0.6667, 0.1667, 0.2457], ["C", 0.8333, 0.5, 0.2457], ["C", 0.0, 0.8333, 0.2457], ["C", 0.0, 0.3333, 0.2457], ["H", 0.1667, 0.6667, 0.2702], ["H", 0.3333, 0.0, 0.2702], ["H", 0.1667, 0.1667, 0.2702], ["H", 0.3333, 0.5, 0.2702], ["H", 0.5, 0.8333, 0.2702], ["H", 0.5, 0.3333, 0.2702], ["H", 0.6667, 0.6667, 0.2702], ["H", 0.8333, 0.0, 0.2702], ["H", 0.6667, 0.1667, 0.2702], ["H", 0.8333, 0.5, 0.2702], ["H", 0.0, 0.8333, 0.2702], ["H", 0.0, 0.3333, 0.2702], ["O", 0.9392, 0.4675, 0.789], ["Hf", 0.3238, 0.4547, 0.8132], ["O", 0.3242, 0.2926, 0.7883], ["O", 0.6593, 0.3453, 0.9623], ["O", 0.1568, 0.6591, 0.9081], ["O", 0.691, 0.8446, 0.6675], ["Hf", 0.4512, 0.7836, 0.8108], ["O", 0.5042, 0.623, 0.7871], ["O", 0.4531, 0.5347, 0.9045], ["O", 0.4999, 0.4196, 0.8357], ["Hf", 0.1762, 0.9736, 0.8181], ["O", 0.9894, 0.488, 0.6678], ["O", 0.4813, 0.4829, 0.6649], ["Hf", 0.0436, 0.6214, 0.8261], ["O", 0.6697, 0.2224, 0.7805], ["O", 0.8317, 0.1391, 0.9637], ["O", 0.1278, 0.8059, 0.8535], ["O", 0.5163, 0.9792, 0.7302], ["O", 0.9515, 0.4988, 0.7296], ["Hf", 0.8278, 0.2671, 0.8149], ["Sc", 0.3262, 0.4682, 0.6971], ["O", 0.355, 0.0544, 0.7884], ["Sc", 0.3755, 0.2931, 0.8728], ["Sc", 0.849, 0.9667, 0.6964], ["Hf", 0.6599, 0.6863, 0.7531], ["O", 0.3684, 0.0307, 0.9074], ["O", 0.6507, 0.9413, 0.7976], ["Hf", 0.7602, 0.3968, 0.8752], ["O", 0.834, 0.5669, 0.9059], ["O", 0.1567, 0.8375, 0.9624], ["O", 0.1675, 0.469, 0.7224], ["O", 0.4631, 0.6415, 0.8411], ["O", 0.8274, 0.6508, 0.6686], ["Sc", 0.945, 0.2927, 0.9336], ["O", 0.2171, 0.6008, 0.8189], ["O", 0.342, 0.1366, 0.842], ["O", 0.0096, 0.899, 0.7151], ["O", 0.6621, 0.8237, 0.9639], ["Hf", 0.6402, 0.548, 0.9291], ["O", 0.9607, 0.158, 0.7239], ["O", 0.5201, 0.025, 0.962], ["O", 0.8338, 0.6035, 0.8452], ["O", 0.3564, 0.1665, 0.9606], ["O", 0.5769, 0.3312, 0.7247], ["Hf", 0.5531, 0.1574, 0.7015], ["Hf", 0.4946, 0.26, 0.8056], ["O", 0.6552, 0.2685, 0.8383], ["Hf", 0.2805, 0.5563, 0.9233], ["O", 0.1143, 0.7798, 0.793], ["Hf", 0.1381, 0.5717, 0.759], ["Sc", 0.3331, 0.8266, 0.6917], ["O", 0.784, 0.6097, 0.7307], ["O", 0.2405, 0.248, 0.7234], ["O", 0.0104, 0.0015, 0.962], ["O", 0.4922, 0.0002, 0.6666], ["Sc", 0.5636, 0.7291, 0.8803], ["O", 0.8279, 0.6604, 0.9618], ["Hf", 0.0091, 0.6746, 0.9349], ["Hf", 0.0461, 0.1981, 0.8748], ["O", 0.1573, 0.3597, 0.9591], ["Sc", 0.9848, 0.7042, 0.7044], ["O", 0.017, 0.9859, 0.8472], ["Hf", 0.1155, 0.2155, 0.7618], ["Hf", 0.5486, 0.1779, 0.9333], ["O", 0.063, 0.0403, 0.7895], ["Hf", 0.7562, 0.4096, 0.7526], ["Sc", 0.1865, 0.0341, 0.9321], ["O", 0.8439, 0.1652, 0.668], ["O", 0.7475, 0.26, 0.909], ["O", 0.1958, 0.1679, 0.8985], ["O", 0.8989, 0.1024, 0.908], ["O", 0.3364, 0.6634, 0.6687], ["O", 0.6521, 0.4654, 0.7849], ["O", 0.8816, 0.1431, 0.8419], ["O", 0.0411, 0.8522, 0.9099], ["O", 0.3381, 0.1688, 0.6649], ["Hf", 0.8607, 0.971, 0.8128], ["O", 0.4201, 0.8856, 0.8457], ["O", 0.165, 0.8285, 0.668], ["Sc", 0.7146, 0.0565, 0.7535], ["O", 0.7566, 0.2341, 0.722], ["O", 0.1826, 0.7444, 0.7262], ["O", 0.7352, 0.7534, 0.908], ["O", 0.4211, 0.7637, 0.9015], ["Sc", 0.3214, 0.9178, 0.7547], ["Sc", 0.8259, 0.9449, 0.9387], ["O", 0.1027, 0.3818, 0.901], ["O", 0.5148, 0.5649, 0.7207], ["O", 0.3417, 0.7494, 0.7703], ["O", 0.1665, 0.408, 0.7793], ["O", 0.9875, 0.4952, 0.9606], ["O", 0.7984, 0.7777, 0.7906], ["O", 0.5613, 0.3543, 0.9013], ["O", 0.1546, 0.3387, 0.6677], ["O", 0.3317, 0.0309, 0.7148], ["O", 0.9331, 0.4196, 0.8499], ["Hf", 0.1854, 0.0773, 0.6972], ["O", 0.5084, 0.5027, 0.9636], ["Sc", 0.9053, 0.7887, 0.8728], ["Sc", 0.6682, 0.6177, 0.8207], ["Sc", 0.637, 0.5009, 0.6938], ["O", 0.8995, 0.1584, 0.7829], ["O", 0.7236, 0.8811, 0.7357], ["O", 0.0168, 0.0215, 0.6651], ["O", 0.3279, 0.6604, 0.9621], ["Hf", 0.9673, 0.3359, 0.6993], ["Hf", 0.3045, 0.8492, 0.8836], ["O", 0.6507, 0.3264, 0.6674], ["O", 0.7423, 0.8077, 0.8483], ["O", 0.2233, 0.3315, 0.8493]]}, "definitions": "The barrier for holes is the channel's valence edge less the insulator's, and that for electrons is the insulator's conduction edge less the channel's. By our own rule, the glass's valence edge passes over one filled level for every 20 anions, which in oxides usually puts it 0.2 to 0.7 eV under the highest, and with nitrogen can put it further. Its conduction edge passes over up to as many empty levels that are spread over fewer than ten atoms.", "run_times": ["r²SCAN and HSE06 on the channel's crystal (8 atoms): 8 s on 16 vCPUs (Intel Xeon).", "melt, quench and vibrations of the glass with PET-MAD, 6 runs (98 atoms): 1,134 to 1,281 s each on 4 vCPUs (Intel Xeon).", "r²SCAN relaxation of the glass in the DFT code, 6 runs (98 atoms): 154 to 332 s each on 16 vCPUs (AMD EPYC, Intel Xeon).", "levels of the glass in the DFT code, once with HSE06 and twice with dielectric-dependent PBE0, 6 runs (98 atoms): 350 to 711 s each on 16 vCPUs (AMD EPYC, Intel Xeon).", "melt and quench of the insulator on the channel with PET-MAD, 10 runs (278 atoms): 705 to 1,762 s each on 16 vCPUs (AMD EPYC, Intel Xeon).", "r²SCAN relaxation of the stack in the DFT code, 10 runs (374 atoms): 239 to 683 s each on 16 vCPUs (Intel Xeon)."]}